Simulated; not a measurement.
{"formula": "Y4Se2S", "space_group": "R-3m", "property": "electric field gradients and quadrupole couplings", "method": {"name": "r²SCAN+rVV10", "program": "dft", "known_error": "In our tests on 74 crystals, none a known magnet or with a U, 83 quadrupole couplings lay typically 10% from the measured ones, but small ones can be far off, and in four salts with nearly degenerate d orbitals Fe's Mössbauer splittings were mostly 1.6 to 3 times too large."}, "notes": ["The gradients are for atoms at rest. Vzz is the tensor's principal value of largest size. A coupling is the size of eQVzz/h, for the isotope's tabulated quadrupole moment Q (Stone, IAEA, INDC(NDS)-0833, 2021). A site's number counts its element's sites in the structure's order.", "The gradients are those of the magnetic state, whose order, uneven filling of the orbitals or slight distortion can give a site a gradient or an asymmetry that the structure's symmetry forbids. Where it makes a site's atoms differ, the largest is given. An NQR line leaves out the hyperfine field of that order, which would split it.", "The remaining notes are on the crystal's structure and ground state.", "r²SCAN+rVV10 can give a metal moments that are too large, or that the real one lacks, and can choose the wrong order."], "caution": "Some of these results are doubtful; see the notes after them.", "values": {"sites": {"Y1": {"Vzz_1e21_V_per_m2": -1.46, "asymmetry": 0.0}, "Y2": {"Vzz_1e21_V_per_m2": -0.58, "asymmetry": 0.0}, "Se": {"Vzz_1e21_V_per_m2": 2.11, "asymmetry": 0.0}, "S": {"Vzz_1e21_V_per_m2": 0.12, "asymmetry": 0.0, "Vzz_axis": "along c", "isotope": "33S", "quadrupole_coupling_size_MHz": 0.203, "highest_NQR_line_MHz": 0.101}}}, "structure": {"cell": {"a": 3.899, "c": 39.4}, "sites": [["Y", "6c", 0, 0, 0.1314], ["Y", "6c", 0, 0, 0.2938], ["Se", "6c", 0, 0, 0.418], ["S", "3a", 0, 0, 0]], "relaxed_in": "r²SCAN+rVV10", "starting_structure": "a calculated one from the Alexandria database"}, "ground_state": {"method": "r²SCAN+rVV10", "program": "dft", "energy_above_hull_meV_per_atom": 7, "magnetic_order": "ferromagnetic", "kind_of_order_is_decided_in_this_method": false}, "notes_on_the_results": {"notes": ["At S, a coarser mesh of k-points changes the gradient by 29%.", "By Löwdin's projections, S's p orbital along the axis of Vzz holds 1.56 electrons, and the two across it 1.56 each on average. These counts move charge from anions to cations, so they compare only between sites with like neighbours, and to about 0.03 electron. In our tests an imbalance of under 0.2 electron followed the gradient poorly.", "At Y1, Y2 and Se, a coarser mesh of k-points may change the gradient by up to a quarter, or by 0.04 × 10²¹ V/m² where it is small.", "The remaining notes are on the crystal's structure and ground state.", "The magnetic order is undecided, since the lowest states are too close to rank with confidence."]}, "run_times": {"this_property": ["r²SCAN+rVV10 single point with electric field gradients, 2 runs (7 atoms, spin-polarised): 25 s (1,024 k-points) and 45 s (2,646 k-points) on 16 vCPUs (AMD EPYC).", "r²SCAN+rVV10 single point (7 atoms, 722 k-points, spin-polarised): 28 s on 16 vCPUs (AMD EPYC).", "Together these used 26 vCPU-minutes."]}}